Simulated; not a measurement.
{"formula": "LaCu", "space_group": "Pnma", "property": "phonon spectrum", "method": {"name": "harmonic phonons by finite displacements in r²SCAN", "program": "The DFT code for the forces and phonopy 4.13 for the interpolation, with our own scripts for the force constants and sums", "known_error": "In our tests on crystals that r²SCAN makes metals without moments, the entropy at 298 K was typically 2% from the measured one and at worst 13% too low (13 crystals), the highest optical frequency at Γ, without any longitudinal shift, typically 4% and at worst 14% (14), and the zone's boundary wasn't tested."}, "notes": ["The force constants are from frozen waves at 10 distinct wavevectors, on a superlattice that is at least 14 Å across.", "The electrons are smeared by 0.15 eV, which weakens any anomaly that comes from the Fermi surface.", "The sums over the modes are given whether or not the crystal survives to each temperature, and leave out anharmonicity, thermal expansion and the electrons' part.", "The k-points can move a metal's low modes far: in our tests a denser mesh raised one by half in one metal, and made a large imaginary one real in another.", "An instability that the Fermi surface causes between the calculated wavevectors could be missed, as could a weak one to a uniform strain.", "The Debye temperature is that of a Debye spectrum with the same mean frequency, and can lie far from the usual one, which rests on the sound waves.", "The dispersion's lines are in the reciprocal axes of the conventional cell, and run from Γ up to the wave that doubles the primitive cell. A point with * is interpolated, which is least sure for the lowest branches, and can make a real mode imaginary.", "Wavevectors q are in the reciprocal axes of the conventional cell."], "structure": {"cell": {"a": 7.668, "b": 4.617, "c": 5.555}, "sites": [["La", "4c", 0.1748, 0.25, 0.0933], ["Cu", "4c", 0.0319, 0.25, 0.5961]], "relaxed_in": "r²SCAN", "starting_structure": "a calculated one from the Materials Project"}, "values": {"has_imaginary_modes": false, "highest_frequency_cm-1": 159, "optical_frequencies_at_gamma_cm-1": [49, 61, 75, 75, 77, 77, 78, 85, 93, 100, 104, 115, 115, 119, 127, 137, 139, 139, 149, 151, 159], "frequencies_at_zone_boundary_cm-1": {"q = (1/2, 0, 0)": [29, 29, 40, 40, 65, 65, 71, 71, 77, 77, 86, 86, 102, 102, 111, 111, 125, 125, 140, 140, 146, 146, 153, 153], "q = (1/2, 0, 1/2)": [40, 40, 53, 53, 60, 60, 66, 66, 81, 81, 101, 101, 102, 102, 113, 113, 114, 114, 136, 136, 136, 136, 153, 153], "q = (0, 0, 1/2)": [41, 41, 50, 50, 56, 56, 76, 76, 82, 82, 92, 92, 98, 98, 109, 109, 123, 123, 134, 134, 141, 141, 154, 154], "q = (0, 1/2, 0)": [49, 49, 56, 56, 62, 62, 71, 71, 82, 82, 91, 91, 115, 115, 117, 117, 121, 121, 124, 124, 144, 144, 151, 151], "q = (1/2, 1/2, 0)": [52, 52, 52, 52, 60, 60, 60, 60, 88, 88, 88, 88, 117, 117, 117, 117, 120, 120, 120, 120, 146, 146, 146, 146], "q = (1/2, 1/2, 1/2)": [53, 53, 53, 53, 66, 66, 66, 66, 95, 95, 95, 95, 111, 111, 111, 111, 122, 122, 122, 122, 143, 143, 143, 143], "q = (0, 1/2, 1/2)": [55, 55, 64, 64, 68, 68, 73, 73, 85, 85, 101, 101, 109, 109, 109, 109, 118, 118, 128, 128, 140, 140, 147, 147]}, "dispersion_cm-1": {"(ζ, 0, 0)": {"ζ = 0": [0, 0, 0, 49, 61, 75, 75, 77, 77, 78, 85, 93, 100, 104, 115, 115, 119, 127, 137, 139, 139, 149, 151, 159], "ζ = 1/8*": [7, 10, 17, 46, 63, 68, 74, 77, 78, 81, 85, 94, 101, 101, 114, 114, 121, 128, 136, 138, 141, 148, 151, 158], "ζ = 1/4*": [14, 20, 33, 41, 59, 67, 72, 76, 79, 84, 86, 92, 98, 102, 112, 113, 122, 129, 136, 139, 143, 148, 151, 157], "ζ = 3/8*": [21, 30, 35, 50, 50, 70, 71, 76, 78, 80, 85, 86, 101, 102, 111, 112, 123, 127, 138, 140, 144, 147, 152, 155], "ζ = 1/2": [29, 29, 40, 40, 65, 65, 71, 71, 77, 77, 86, 86, 102, 102, 111, 111, 125, 125, 140, 140, 146, 146, 153, 153]}, "(0, ζ, 0)": {"ζ = 0": [0, 0, 0, 49, 61, 75, 75, 77, 77, 78, 85, 93, 100, 104, 115, 115, 119, 127, 137, 139, 139, 149, 151, 159], "ζ = 1/8*": [13, 15, 32, 50, 61, 72, 75, 78, 78, 80, 88, 89, 98, 104, 116, 117, 121, 127, 136, 137, 139, 149, 151, 157], "ζ = 1/4*": [27, 28, 50, 59, 61, 68, 69, 77, 82, 82, 89, 92, 96, 102, 118, 120, 122, 126, 132, 133, 140, 149, 152, 153], "ζ = 3/8*": [39, 42, 56, 59, 62, 68, 68, 76, 76, 86, 87, 94, 105, 107, 120, 122, 123, 124, 125, 127, 141, 149, 149, 152], "ζ = 1/2": [49, 49, 56, 56, 62, 62, 71, 71, 82, 82, 91, 91, 115, 115, 117, 117, 121, 121, 124, 124, 144, 144, 151, 151]}, "(0, 0, ζ)": {"ζ = 0": [0, 0, 0, 49, 61, 75, 75, 77, 77, 78, 85, 93, 100, 104, 115, 115, 119, 127, 137, 139, 139, 149, 151, 159], "ζ = 1/8*": [11, 12, 23, 54, 59, 72, 75, 76, 77, 79, 86, 91, 101, 105, 112, 115, 123, 128, 136, 136, 140, 147, 151, 158], "ζ = 1/4*": [21, 24, 45, 56, 61, 65, 70, 75, 78, 81, 86, 87, 100, 108, 109, 114, 126, 127, 133, 135, 141, 143, 151, 157], "ζ = 3/8*": [31, 37, 51, 55, 58, 61, 69, 80, 81, 82, 83, 89, 97, 108, 109, 113, 120, 127, 133, 134, 141, 142, 152, 156], "ζ = 1/2": [41, 41, 50, 50, 56, 56, 76, 76, 82, 82, 92, 92, 98, 98, 109, 109, 123, 123, 134, 134, 141, 141, 154, 154]}}, "density_of_states": {"bin_width_cm-1": 10, "percent_of_modes": [0, 0, 1, 2, 5, 9, 9, 9, 9, 8, 6, 10, 10, 7, 9, 6]}, "mean_frequency_cm-1": 97, "mean_frequency_by_element_cm-1": {"La": 82, "Cu": 113}, "debye_temperature_of_the_mean_frequency_K": 187, "widest_gap_cm-1": 0, "zero_point_energy_meV_per_atom": 18.1, "vibrational_free_energy_meV_per_atom": {"50 K": 17, "100 K": 9, "200 K": -21, "298 K": -63, "600 K": -237, "1000 K": -528}, "vibrational_entropy_J_per_K_mol_atoms": {"50 K": 8.3, "100 K": 20.6, "200 K": 36.3, "298 K": 46.0, "600 K": 63.2, "1000 K": 75.9}, "isochoric_heat_capacity_J_per_K_mol_atoms": {"50 K": 13.7, "100 K": 21.0, "200 K": 23.8, "298 K": 24.4, "600 K": 24.8, "1000 K": 24.9}, "isochoric_specific_heat_at_298_K_J_per_g_K": 0.241, "mean_on_site_force_constant_N_per_m": {"La": 62, "Cu": 52}, "rms_displacement_along_one_axis_at_298_K_Å": {"La": 0.117, "Cu": 0.124}, "rms_displacement_along_one_axis_at_0_K_Å": {"La": 0.042, "Cu": 0.052}, "rms_displacement_by_axis_at_298_K_Å": {"La": {"a": 0.121, "b": 0.109, "c": 0.121}, "Cu": {"a": 0.132, "b": 0.113, "c": 0.127}}}, "ground_state": {"method": "r²SCAN", "program": "dft", "energy_above_hull_meV_per_atom": 0, "magnetic_order": "none"}, "notes_on_the_results": {"notes": ["The zone's boundary is listed only where a wave doubles the cell. The softest mode there has 71% of its kinetic energy on La and 29% on Cu, and moves the atoms mostly along c.", "The spectrum has no gap wider than 6 cm⁻¹."]}, "run_times": {"this_property": ["r²SCAN single point (8 atoms, 512 k-points): 41 s on 4 vCPUs (Intel Xeon).", "r²SCAN single point, 44 runs: from 20 s (8 atoms, 512 k-points) to 3.2 min (32 atoms, 128 k-points) on 16 vCPUs (AMD EPYC), summing to 59 min.", "phonopy, phonon spectrum and thermal properties from given force constants (8 atoms): 2 s on 4 vCPUs (Intel Xeon).", "phonopy, phonon density of states from given force constants (8 atoms): 1 s on 4 vCPUs (Intel Xeon).", "phonopy, phonon dispersion from given force constants (8 atoms): 2 s on 4 vCPUs (Intel Xeon).", "Together these used 16 vCPU-hours."]}}